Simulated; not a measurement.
{"formula": "C7H12Cl6N6O6", "space_group": "C2", "property": "refractive index and optical absorption", "method": {"name": "r²SCAN+rVV10 by independent particles, moved to HSE06's gap, without excitons, local fields, phonons or spin–orbit coupling", "program": "dft", "known_error": "In our tests on three crystals of molecules or rare-gas atoms the refractive index was 6 to 9% too high, partly because their relaxed cells are denser than the measured ones."}, "notes": ["Local fields, which are strong in a molecule or a molecular ion, would lower the index most along its bonds, and can halve the birefringence, though they hardly changed a carbonate's.", "The onsets rest on HSE06's gap, which is too narrow in such crystals, and leave out excitons, which lower a real edge and so take back much of that error, or reverse it. In our two tests, that gap lay 0.3 and 0.4 eV above the measured edge of absorption.", "The remaining notes are on the crystal's structure and ground state.", "In a crystal of molecules, the gap in r²SCAN+rVV10 was typically 35 to 45% narrower than by G₀W₀ in our tests."], "structure": {"cell": {"a": 17.135, "b": 8.488, "c": 5.929, "beta": 98.25}, "sites": [["C", "2a", 0, 0, 0], ["C", "4c", 0.0376, 0.7566, 0.1745], ["C", "4c", 0.114, 0.2434, 0.5136], ["C", "4c", 0.1659, 0.327, 0.7195], ["H", "4c", 0.0299, 0.2167, 0.1346], ["H", "4c", 0.0669, 0.9838, 0.3145], ["H", "4c", 0.0749, 0.5607, 0.3477], ["H", "4c", 0.101, 0.7373, 0.4957], ["H", "4c", 0.1376, 0.9428, 0.7202], ["H", "4c", 0.1806, 0.8009, 0.8484], ["O", "4c", 0.0816, 0.3322, 0.363], ["O", "4c", 0.1103, 0.0962, 0.5217], ["O", "4c", 0.1305, 0.8342, 0.7671], ["N", "2a", 0, 0.154, 0], ["N", "2a", 0, 0.6765, 0], ["N", "4c", 0.0379, 0.9184, 0.1776], ["N", "4c", 0.0759, 0.681, 0.3498], ["Cl", "4c", 0.1061, 0.4622, 0.843], ["Cl", "4c", 0.207, 0.1889, 0.9322], ["Cl", "4c", 0.2442, 0.4286, 0.6124]], "relaxed_in": "r²SCAN+rVV10", "starting_structure": "a measured one from the Crystallography Open Database"}, "values": {"refractive_index_at_long_wavelengths": 1.7, "electronic_permittivity": 2.89, "refractive_index_at_589_nm": 1.72, "refractive_index_at_589_nm_by_polarisation": {"at 28° from a": 1.61, "at 36° from c": 1.77, "along b": 1.79}, "birefringence_at_long_wavelengths": 0.169, "birefringence_at_589_nm": 0.179, "abbe_number": 40, "onset_of_direct_absorption_at_1_per_μm_eV": 5.85, "onset_above_band_gap_eV": 0.4, "onset_of_direct_absorption_at_10_per_μm_eV": 5.91, "direct_absorption_at_589_nm_per_μm": 0, "efficiency_of_an_ideal_solar_cell_0.5_μm_thick_by_direct_absorption_percent": 0.0}, "ground_state": {"method": "r²SCAN+rVV10", "program": "dft", "energy_above_hull_meV_per_atom": 134, "magnetic_order": "none"}, "notes_on_the_results": {"notes": ["Every transition is moved up by 1.11 eV, which makes the least direct gap 5.49 eV, as in HSE06. The band gap in HSE06 is 5.45 eV, and without phonons nothing is absorbed between the two.", "The transition across r²SCAN+rVV10's least direct gap, at Γ, is weak: its Kane energy 2|p|²/m is 0.02 eV, as a mean over polarisations. The first transition at that point whose mean Kane energy is 1 eV or more lies 0.45 eV higher.", "Direct absorption that is under 1 per μm, but can still matter in a thick piece, begins at the least direct gap of 5.49 eV.", "Some polarisation reaches 1 per μm at 5.58 eV, and at 5.91 eV all of them do, a spread of 0.33 eV. The first polarisation lies at 48° from a and the last at 22° from a, 69° apart. In between, the strongest absorption falls back to 0.99 per μm, at 5.78 eV.", "Up to 12 eV, the mean ε₂, smoothed by 0.1 eV, has peaks of 2.3 at 6.3 eV, 3.3 at 6.9 eV and 2.1 at 9.5 eV.", "The remaining notes are on the crystal's structure and ground state.", "Its volume ends 6% smaller than in the measured structure from which it began. The calculation leaves out thermal and zero-point expansion."]}, "run_times": {"this_property": ["HSE06 single point with band energies (37 atoms, 15 k-points, bands at 6 k-points): 32 s on 16 vCPUs (AMD EPYC).", "r²SCAN+rVV10 single point with independent-particle optics (37 atoms, 48 k-points, 172 bands, k·p interpolation between the k-points): 37 s on 16 vCPUs (AMD EPYC).", "r²SCAN+rVV10 single point with independent-particle optics (37 atoms, 48 k-points, 1 k-point for the optics, 59 empty bands): 21 s on 16 vCPUs (AMD EPYC).", "Together these used 24 vCPU-minutes."]}}